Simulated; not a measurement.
{"formula": "Ba3GdRu2O9", "space_group": "P6_3/mmc", "property": "Mössbauer parameters", "of": {"nucleus": "99Ru"}, "method": {"name": "r²SCAN", "program": "dft", "known_error": "In our tests its isomer shifts missed 11 measured ones by 0.06 mm/s on average, of a range of 1.9."}, "notes": ["The parameters are for atoms at rest. Velocities are for the γ ray of 89.4 keV. The coupling is eQVzz, for the excited level's tabulated quadrupole moment Q of +231 mb (Stone, IAEA, INDC(NDS)-0833, 2021).", "The hyperfine field rests on the calculated magnetic order, leaves out its orbital and dipolar parts, which can be as large, and isn't given as a value. In our tests on two oxides, with parallel spins, it was 0.9 and 2.9 times the measured one.", "The isomer shift is against Ru metal, from the density at the nucleus by a straight line that is fitted to the measured shifts of 11 sites. Four of those are complex ions, which we calculated in salts of our own choice. We haven't compared this nucleus's calculated couplings with measured ones.", "Spin–orbit coupling is left out, which can move the gradients at and beside Gd. In our tests it moved some heavy elements' by next to nothing, and Bi's in Bi₂Se₃ by over half.", "The gradients are those of the magnetic state, whose order, uneven filling of the orbitals or slight distortion can give a site a gradient or an asymmetry that the structure's symmetry forbids.", "The gradient at Ru depends on how its open d shell is filled, which spin–orbit coupling, left out here, can change. In our tests on four salts of Fe with nearly degenerate d orbitals, the splittings were mostly 1.6 to 3 times too large.", "The remaining notes are on the crystal's structure and ground state.", "r²SCAN can choose the wrong magnetic order, or give one to a crystal that really has none."], "caution": "The crystal's structure or ground state is in some doubt; see the notes after the results.", "structure": {"cell": {"a": 5.931, "c": 14.608}, "sites": [["Ba", "2b", 0, 0, 0.25], ["Ba", "4f", "1/3", "2/3", 0.1007], ["Gd", "2a", 0, 0, 0], ["Ru", "4f", "1/3", "2/3", 0.6626], ["O", "6h", 0.5111, 0.0222, 0.25], ["O", "12k", 0.1764, 0.3528, 0.5904]], "relaxed_in": "r²SCAN", "starting_structure": "a measured one from the Crystallography Open Database"}, "values": {"sites": {"Ru": {"isomer_shift_mm_per_s": -0.07, "quadrupole_coupling_mm_per_s": -0.75, "Vzz_1e21_V_per_m2": -9.73, "asymmetry": 0.06, "Vzz_axis": "along c", "contact_hyperfine_field_T": null}}}, "ground_state": {"method": "r²SCAN", "program": "dft", "energy_above_hull_meV_per_atom": 0, "magnetic_order": "antiferromagnetic"}, "notes_on_the_results": {"notes": ["At Ru the calculation gives a contact hyperfine field of size 42.8 T.", "By Löwdin's projections, Ru's d orbitals hold 6.10 electrons, and dxy + dx²−y² − (dxz + dyz)/2 − dz² is −0.25, with z along the axis of Vzz. These counts move charge from anions to cations, so they compare only between sites with like neighbours, and to about 0.03 electron. A positive imbalance makes Vzz more positive, but uneven p orbitals, which aren't counted, often outweigh it.", "The remaining notes are on the crystal's structure and ground state.", "Without a U, the gap in r²SCAN of a compound with moments on an open d shell can be several times too narrow.", "The ground state leaves out spin–orbit coupling, which is strong on Ru, and can change or remove the moments, and with them the order and any gap."]}, "run_times": {"this_property": ["r²SCAN single point with electric field gradients (60 atoms, 72 k-points, spin-polarised): 8.4 min on 16 vCPUs (AMD EPYC).", "r²SCAN single point (60 atoms, 72 k-points, spin-polarised): 8.2 min on 16 vCPUs (AMD EPYC).", "Together these used 4.4 vCPU-hours."]}}